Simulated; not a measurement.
{"formula": "Sr3Ca2Al9", "space_group": "R-3m", "property": "optical response and colour of a metal", "method": {"name": "r²SCAN", "program": "dft", "known_error": "In our tests on 21 metals, its reflectance near 633 nm missed the measured one by 4 percentage points in the median, but by 19 to 28 in copper, TiN and AuAl₂, and in an earlier test by 38 in VN."}, "notes": ["The spectrum is that of independent particles, without local fields or spin–orbit coupling. The free electrons' damping isn't calculated, but taken as 0.1 eV. The transitions between bands are smeared by 0.1 eV, and their lifetimes, which would smooth peaks and dips, are left out.", "A reflectance is a flat surface's at normal incidence, and the colour is that of its mirror reflection in daylight. They and ε are means over polarisations. The film is free-standing and has that mean ε, and the sunlight is AM1.5G. The sphere is far smaller than the wavelength, and a value for a range is a mean over photon energy. The dip is the lowest clear local minimum from 390 to 750 nm, and its place is only rough.", "The lowest plasmon is taken as the first energy at which ε₁ rises through zero with an ε₂ under 2, or under 5 if that zero is sharp. The strongest peak of energy loss can lie far higher. Over 8 eV ε₁ often grazes zero, so the plasmon can be many eV wide, and another zero could have counted. Its energy hasn't been tested against measurement."], "structure": {"cell": {"a": 5.783, "c": 34.896}, "sites": [["Sr", "3a", 0, 0, 0], ["Sr", "6c", 0, 0, 0.1835], ["Ca", "6c", 0, 0, 0.2823], ["Al", "3b", 0, 0, 0.5], ["Al", "6c", 0, 0, 0.373], ["Al", "18h", 0.1633, 0.8367, 0.0989]], "relaxed_in": "r²SCAN", "starting_structure": "a calculated one, made by putting other elements into a structure from the Materials Project or the Crystallography Open Database and relaxing it with the learned potential PET-OMat"}, "values": {"unscreened_plasma_energy_of_free_electrons_eV": 3.29, "least_unscreened_plasma_energy_over_polarisations_eV": 1.58, "polarisation_of_plasmon_and_onset": "across c", "lowest_plasmon_eV": 12.27, "interband_onset_eV": null, "reflectance_percent": {"450 nm": 60, "550 nm": 56, "633 nm": 54, "650 nm": 54}, "permittivity_at_633_nm": {"ε1": 0.52, "ε2": 20}, "dip_in_reflectance": {"wavelength_nm": 630, "reflectance_percent": 54}, "interband_ε2": {"0.5 eV": 50, "0.75 eV": 49, "1 eV": 41, "1.25 eV": 28, "1.5 eV": 23, "2 eV": 21, "3 eV": 13, "5 eV": 4.8}, "colour_CIELAB": {"L*": 80, "a*": -1, "b*": -3, "C*": 3}, "sunlight_absorbed_by_an_opaque_piece_percent": 39, "daylight_through_a_10_nm_film_percent": 20, "width_of_hyperbolic_range_eV": 0.0, "absorption_of_a_small_sphere_in_water_um2_per_um3": {"400 to 700 nm": 15, "700 to 1350 nm": 5.6}, "mean_interband_ε2_from_800_to_2500_nm": 38}, "ground_state": {"method": "r²SCAN", "program": "dft", "energy_above_hull_meV_per_atom": 15, "magnetic_order": "none"}, "notes_on_the_results": {"notes": ["The free electrons' plasma energy is 3.29 eV (3.9 across c and 1.6 along c). The plasmon is given for light polarised across c, where the crystal conducts best. With the transitions between bands, the lowest plasmon lies at 12.27 eV, where that polarisation's ε₁ rises through zero and ε₂, with the free electrons' part, is 0.15.", "For light polarised across c, the ε₂ of the transitions between bands is already over 1 at 0.3 eV, the lowest energy that is looked at, so no onset is given. A clear window, in which it stays under 1 just above the plasmon, is looked for only where the plasmon lies under 5 eV.", "At 633 nm, by axis, ε is −0.62 + 20i across c and 2.8 + 21i along c. Depending on the polarisation, it reflects 54% across c and 52% along c, a contrast of 2 points.", "The absorption of a small sphere of it in water has no strong, clear peak between 0.5 and 5 eV, but rises to 99 μm² per μm³ by 5 eV. The sphere's plasmon needs ε₁ near −3.5 and a small ε₂.", "From 0.3 eV, the lowest energy that is looked at, to 1.11 eV, ε₁ is negative for one polarisation and positive for another, and that is the widest of several such stretches. But to count as hyperbolic it has to be larger in size than ε₂ in both, and no such range is 0.05 eV wide. Within that stretch it comes nearest at 0.36 eV, where ε is −102 + 110i across c and 46 + 40i along c."]}, "run_times": {"this_property": ["r²SCAN single point with independent-particle optics (14 atoms, 242 k-points, 121-point k-mesh for the optics, 160 bands, k·p interpolation between the k-points): 83 s on 4 vCPUs (AMD EPYC)."]}}